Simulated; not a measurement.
{"formula": "Y3Mg3Pd2Zn", "space_group": "P-62m", "property": "electric field gradients and quadrupole couplings", "method": {"name": "r²SCAN", "program": "our DFT code", "known_error": "In our tests on 74 crystals, 83 quadrupole couplings of various elements lay typically 10% from the measured ones, and within 25% four times in five, though small ones can be far off."}, "notes": ["The gradients are for atoms at rest. Vzz is the tensor's principal value of largest size. A coupling is the size of eQVzz/h, for the isotope's tabulated quadrupole moment Q (Stone, IAEA, INDC(NDS)-0833, 2021).", "The gradient at Pd is what is left of large parts that cancel. In our repeats of gradients over 0.3 × 10²¹ V/m² that passed our other checks, our DFT code's and VASP's sizes differed by over a quarter at 3 of 36 sites of Pd and 12 of 55 of Pt."], "caution": "Some of these results are doubtful; see the notes after them.", "values": {"sites": {"Y": {"Vzz_1e21_V_per_m2": 3.98, "asymmetry": 0.67}, "Mg": {"Vzz_1e21_V_per_m2": 0.37, "asymmetry": 0.11, "isotope": "25Mg", "quadrupole_coupling_size_MHz": 1.77, "highest_NQR_line_MHz": 0.53}, "Pd": {"Vzz_1e21_V_per_m2": 8.15, "asymmetry": 0.0, "isotope": "105Pd", "quadrupole_coupling_size_MHz": 130, "highest_NQR_line_MHz": 39.0}, "Zn": {"Vzz_1e21_V_per_m2": 0.76, "asymmetry": 0.0, "Vzz_axis": "along c", "isotope": "67Zn", "quadrupole_coupling_size_MHz": 2.23, "highest_NQR_line_MHz": 0.668}}}, "structure": {"cell": {"a": 7.502, "c": 4.042}, "sites": [["Y", "3f", 0.4164, 0, 0], ["Mg", "3g", 0.754, 0, 0.5], ["Pd", "2d", "1/3", "2/3", 0.5], ["Zn", "1a", 0, 0, 0]], "relaxed_in": "r²SCAN", "starting_structure": "a calculated one from the Open Quantum Materials Database"}, "ground_state": {"method": "r²SCAN", "program": "our DFT code", "energy_above_hull_meV_per_atom": 15, "magnetic_order": "none"}, "notes_on_the_results": {"notes": ["At Zn, a coarser mesh of k-points changes the gradient by 7%.", "At Y, Mg and Pd, a coarser mesh of k-points may change the gradient by up to a quarter, or by 0.04 × 10²¹ V/m² where it is small."]}, "run_times": {"this_property": ["Our DFT code, r²SCAN single point with electric field gradients (9 atoms, 2,420 k-points): 17 s on 16 vCPUs (AMD EPYC).", "Our DFT code, r²SCAN single point with electric field gradients (9 atoms, 1,296 k-points): 40 s on 4 vCPUs (AMD EPYC).", "Together these used 7.2 vCPU-minutes."]}}